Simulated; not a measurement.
{"formula": "CrMn2GaN", "space_group": "P4/mmm", "property": "magnetic moments under pressure", "method": {"name": "r²SCAN, from cells of slightly less and more volume with the shape and atoms relaxed, at 0 K", "program": "dft", "known_error": "In our tests of r²SCAN on three strongly magnetic metals, the net moment's fall with pressure was within 12% of the measured one in two of them, but three times too small in YFe₂, and in 29 crystals whose d ln m/d ln V was 1 or more, another meta-GGA found no magnetic order in half, and typically differed by a factor of two in the rest."}, "notes": ["r²SCAN can give V, Cr or Mn moments that are too large, or that the real metal lacks, and may then make it far too soft. In one test, on ten metals in which a third or more of the atoms were of those elements and had at least 1 μB, three bulk moduli were 24 to 43% below the measured ones, and the rest within 18%.", "The remaining notes are on the crystal's structure and ground state.", "r²SCAN can give a metal moments that are too large, or that the real one lacks, and can choose the wrong order.", "r²SCAN's large moments on Mn made several metals' volumes over 5% too large in our tests."], "caution": "The crystal's structure or ground state is in some doubt; see the notes after the results.", "structure": {"cell": {"a": 3.967, "c": 3.939}, "sites": [["Cr", "1a", 0, 0, 0], ["Mn", "2e", 0, 0.5, 0.5], ["Ga", "1c", 0.5, 0.5, 0], ["N", "1b", 0, 0, 0.5]], "relaxed_in": "r²SCAN", "starting_structure": "a calculated one from the Alexandria database"}, "values": {"log_moment_slope_with_log_volume": 0.94, "hydrostatic_bulk_modulus_GPa": 122}, "ground_state": {"method": "r²SCAN", "program": "dft", "energy_above_hull_meV_per_atom": 70, "magnetic_order": "antiferromagnetic"}, "notes_on_the_results": {"notes": ["With 2% less and more volume (steps of 0.02 in ln V), and the shape and atoms relaxed, in the same magnetic order, the pressure changes by +2.55 and −2.32 GPa, which is a bulk modulus of 122 GPa. Each 1% of volume changes a by 0.34% and c by 0.33%.", "The integral of the spin density's size, which is 2.08 μB per atom, changes by −1.91% when squeezed and by +1.84% when stretched, so d ln m/d ln V is 0.94.", "The remaining notes are on the crystal's structure and ground state.", "In its magnetic order, a distortion shifts atoms by up to 0.05 Å, which is averaged out in the structure that is given."]}, "run_times": {"this_property": ["r²SCAN relaxation in a fixed cell, 5 runs (10 atoms, 810 k-points, spin-polarised): from 14 s (1 step) to 33 s (4 steps) on 16 vCPUs (AMD EPYC), summing to 2.1 min."]}}